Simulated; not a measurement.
{"formula": "Cu12Sb4S13", "space_group": "I-43m", "property": "the band gap in LAK, TASK, mTASK or HLE17, semilocal stand-ins for a hybrid", "method": {"name": "a meta-GGA made for gaps, starting from the crystal as relaxed in r²SCAN", "program": "VASP 6.6.1", "settings": {"functional": "LAK"}, "run_in": "LAK", "in_general": "Each meta-GGA is self-consistent on the ground state's structure and magnetic order, without spin–orbit coupling. In our tests against measured gaps, mean errors for s–p semiconductors and wide-gap insulators were: TASK +0.1 and −0.5 eV, mTASK +0.4 and +0.5, LAK −0.2 and −2.4, HLE17 −0.3 and −1.7, and r²SCAN −0.6 and −2.5. All were low for oxides with empty d shells, and TASK averaged −0.7 in oxides and fluorides. VASP gives the levels, and our own scripts find the band edges. Any check in GPAW calls Libxc through a wrapper of our own for LAK and HLE17, and makes some of its PAW files afresh.", "caveats": ["The ground state's runs didn't search the filling of the open d or f shell, so a state of lower energy, perhaps with a gap, may have been missed."]}, "values": {"band_gap_in_LAK_in_eV": 0, "excess_of_the_least_direct_gap_over_the_band_gap_in_LAK_in_eV": null}, "structure": {"cell": {"a": 10.306}, "sites": [["Cu", "12d", 0.25, 0.5, 0], ["Cu", "12e", 0.2222, 0, 0], ["Sb", "8c", 0.2286, 0.2286, 0.2286], ["S", "2a", 0, 0, 0], ["S", "24g", 0.1163, 0.1163, 0.635]], "relaxed_in": "r²SCAN", "starting_structure": "a measured one from the Crystallography Open Database"}, "notes_on_the_results": {"notes": ["Band gap in LAK, by VASP, on the structure and in the magnetic order that r²SCAN gave: none, so it is a metal. It is a half-metal, with a gap of 1.69 eV in the majority spin. It keeps the ground state's symmetry and order of moments, so a gapped state with the orbitals or the charges ordered otherwise would be missed.", "Band gap in r²SCAN itself, by our DFT code in the ground state: none, so it is a metal.", "Moments within atomic spheres in LAK: Cu 0.04 to 0.17 μB (r²SCAN has 0.04 to 0.15)."]}, "run_times": {"this_calculation": ["VASP, LAK ground state and band-edge search, including its r²SCAN start (29 atoms, 4×4×4 k-mesh, spin-polarised): 2.4 h on 16 vCPUs (AMD EPYC)."]}}